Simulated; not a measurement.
{"formula": "ZnNiVO4", "space_group": "Imma", "property": "electric field gradients and quadrupole couplings", "method": {"name": "r²SCAN+U (U = 2.4 eV on Ni and 1 eV on V)", "program": "our DFT code", "known_error": "In our tests on 74 crystals, none a known magnet or with a U, 83 quadrupole couplings lay typically 10% from the measured ones, but small ones can be far off, and in four salts with nearly degenerate d orbitals Fe's Mössbauer splittings were mostly 1.6 to 3 times too large."}, "notes": ["The gradients are for atoms at rest. Vzz is the tensor's principal value of largest size. A coupling is the size of eQVzz/h, for the isotope's tabulated quadrupole moment Q (Stone, IAEA, INDC(NDS)-0833, 2021). A site's number counts its element's sites in the structure's order.", "The gradient at Ni is less sure than the known error says. In our repeats of gradients over 0.3 × 10²¹ V/m² that passed our other checks, our DFT code's and VASP's sizes differed by over a quarter at 17 of 48 sites of Ni and 12 of 44 of Ir, against 4% of all others.", "The gradients are those of the magnetic state, whose order, uneven filling of the orbitals or slight distortion can give a site a gradient or an asymmetry that the structure's symmetry forbids. Where it makes a site's atoms differ, the largest is given. An NQR line leaves out the hyperfine field of that order, which would split it.", "The remaining notes are on the crystal's structure and ground state.", "In our tests on oxides, the gap in r²SCAN with a U missed measured ones by 0.5 eV on average, and was about as often too wide as too narrow.", "r²SCAN+U can choose the wrong magnetic order, or give one to a crystal that really has none."], "caution": "Some of these results are doubtful; see the notes after them.", "values": {"sites": {"Zn": {"Vzz_1e21_V_per_m2": -1.26, "asymmetry": 0.74, "isotope": "67Zn", "quadrupole_coupling_size_MHz": 3.71, "highest_NQR_line_MHz": 1.03}, "Ni": {"Vzz_1e21_V_per_m2": 0.82, "asymmetry": 0.76, "isotope": "61Ni", "quadrupole_coupling_size_MHz": 3.21, "highest_NQR_line_MHz": 1.75}, "V": {"Vzz_1e21_V_per_m2": 4.38, "asymmetry": 0.81, "Vzz_axis": "at 27° to its shortest bond (to O)", "isotope": "51V", "quadrupole_coupling_size_MHz": 5.5, "highest_NQR_line_MHz": 1.1}, "O1": {"Vzz_1e21_V_per_m2": 2.24, "asymmetry": 0.6, "isotope": "17O", "quadrupole_coupling_size_MHz": 1.39, "highest_NQR_line_MHz": 0.392}, "O2": {"Vzz_1e21_V_per_m2": 2.18, "asymmetry": 0.16, "isotope": "17O", "quadrupole_coupling_size_MHz": 1.35, "highest_NQR_line_MHz": 0.403}}}, "structure": {"cell": {"a": 5.912, "b": 5.967, "c": 8.238}, "sites": [["Zn", "4e", 0, 0.25, 0.6306], ["Ni", "4c", 0.25, 0.25, 0.25], ["V", "4a", 0, 0, 0], ["O", "8h", 0, 0.0138, 0.2269], ["O", "8i", 0.2223, 0.25, 0.9986]], "relaxed_in": "r²SCAN+U (U = 2.4 eV on Ni and 1 eV on V)", "starting_structure": "a calculated one from the Alexandria database"}, "ground_state": {"method": "r²SCAN+U", "program": "our DFT code", "energy_above_hull_meV_per_atom": 0, "magnetic_order": "ferromagnetic"}, "notes_on_the_results": {"notes": ["By Löwdin's projections, V's d orbitals hold 3.14 electrons, and dxy + dx²−y² − (dxz + dyz)/2 − dz² is +0.53, with z along the axis of Vzz. These counts move charge from anions to cations, so they compare only between sites with like neighbours, and to about 0.03 electron. A positive imbalance makes Vzz more positive, but uneven p orbitals, which aren't counted, often outweigh it.", "Where the asymmetry is near 1, Vzz's sign and axis say little.", "The remaining notes are on the crystal's structure and ground state.", "The electrons with a U may settle in several states, and this is the lowest that a search found in this cell."]}, "run_times": {"this_property": ["Our DFT code, r²SCAN+U single point with electric field gradients (14 atoms, 384 k-points, spin-polarised): 22 s on 16 vCPUs (AMD EPYC).", "Our DFT code, r²SCAN+U single point (14 atoms, 384 k-points, spin-polarised): 22 s on 16 vCPUs (AMD EPYC).", "Together these used 12 vCPU-minutes."]}}